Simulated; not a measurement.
{"formula": "Bi2WO6", "space_group": "C2/m", "property": "relaxed structure and formation energy", "method": {"name": "r²SCAN", "program": "dft", "known_error": "On oxides and halides in our tests, it missed measured formation enthalpies by 0.07 eV per atom and volumes by 1% on average. Its competing phases and elements may have used any of our builds. Put on one zero, their energies agreed within 0.13 meV per atom in nine of ten, but about one magnetic run in fifty ended in another state."}, "notes": ["The values with spin–orbit coupling rest on a further run, with no atom moved. All the others leave it out. In our tests on four compounds of Pb, formation energies lay 0.12 eV per atom below measured enthalpies on average without the coupling, and 0.03 below with it.", "The hull is built from a list of measured and predicted phases of these elements, in the same method. Most of those were relaxed by a learned potential and then loosely by DFT, which in a few left the potential's cell as it was.", "In our tests the cohesive energies of 22 transition metals missed by 0.4 eV per atom on average, and a compound carries its elements' errors in proportion.", "Without spin–orbit coupling, which lowers free atoms of Tl, Pb, Bi and Po, the cohesive energy is too high.", "A label such as Bi1 counts that element's sites, in the structure's order.", "The formation energy is relative to rhombohedral Bi, bcc W and O₂ molecules.", "A real form can lie above another if it is made at high pressure or temperature. DFT can also misrank two forms, as r²SCAN puts rutile above anatase, and hcp Co above bcc.", "With spin–orbit coupling a gap in r²SCAN is usually too narrow, so it needn't be nearer the real one than the gap without."], "caution": "Some of these results are doubtful; see the notes after them.", "values": {"formation_energy_eV_per_atom": -1.822, "energy_above_hull_meV_per_atom": 22, "cohesive_energy_eV_per_atom": 5.11, "band_gap_eV": 2.4, "gap_is_direct": false, "least_direct_gap_eV": 2.64, "density_g_per_cm3": 9.31, "volume_Å3_per_atom": 13.83, "magnetic_order": "none", "formation_energy_with_spin_orbit_eV_per_atom": -1.704, "band_gap_with_spin_orbit_eV": 2.3, "least_direct_gap_with_spin_orbit_eV": 2.56, "dimensions_of_bonding": 3, "is_polar": false, "nearest_neighbours_Å": {"W–O": 1.77, "Bi–O": 2.29}, "neighbours": {"Bi1": "8 O at 2.29 to 2.72 Å", "Bi2": "9 O (6 at 2.30 to 2.53 and 3 at 3.03 to 3.11 Å) [1 more O at 3.43 Å]", "W": "6 O at 1.77 to 2.20 Å [WO₆ octahedron, uneven bonds, angles 73 to 108°]", "O1": "2 W at 1.91 Å (170° apart) and 1 Bi at 3.03 Å", "O2": "4 Bi (1 at 2.30, 2 at 2.36 and 1 at 2.44 Å)", "O3": "4 Bi (3 at 2.29 and 1 at 2.35 Å)", "O4 and O6": "1 W at 1.77 to 1.83 Å and 2 Bi at 2.68 to 2.72 Å", "O5": "2 W at 1.97 and 2.20 Å (107° apart) and 2 Bi at 2.53 Å"}, "shortest_distances_of_other_pairs_Å": {"W–W": 3.34, "Bi–Bi": 3.65, "Bi–W": 3.67}, "lowest_mixture_of_other_formulas": [{"formula": "Bi2W2O9", "space_group": "Pbcn", "share_of_atoms": 0.578, "formation_energy_eV_per_atom": -1.993, "structure_is_from": "the Materials Project"}, {"formula": "Bi6WO12", "space_group": "R-3", "share_of_atoms": 0.422, "formation_energy_eV_per_atom": -1.537, "structure_is_from": "Alexandria"}], "energy_above_that_mixture_meV_per_atom": -22}, "measured": ["The measured melting point is 1353 K (quoted by Grandin de l'Eprevier et al., COO-1198-1266, 1980).", "Measured on Bi2WO6 (Pca21): density 9.5 g/cm³.", "Measured on Bi2WO6 (Pca21): formation enthalpy -1441 kJ/mol (oxide-melt solution calorimetry).", "Measured on Bi2WO6 (Pca21): formation enthalpy -1441 kJ/mol, or -1.659 eV/atom (oxide-melt solution calorimetry).", "Measured: volume 14.40 Å³/atom (diffraction)."], "structure": {"cell": {"a": 16.205, "b": 3.809, "c": 8.247, "beta": 102.09}, "sites": [["Bi", "4i", 0.167, 0, 0.07], ["Bi", "4i", 0.1798, 0, 0.6034], ["W", "4i", 0.4967, 0, 0.2961], ["O", "4i", 0.0062, 0, 0.6851], ["O", "4i", 0.2318, 0, 0.3647], ["O", "4i", 0.2526, 0, 0.8819], ["O", "4i", 0.3917, 0, 0.1615], ["O", "4i", 0.4219, 0, 0.4898], ["O", "4i", 0.4289, 0, 0.8329]], "relaxed_in": "r²SCAN", "before_relaxation": {"source": "a calculated one from the Materials Project", "space_group": "C2/m", "cell": {"a": 16.196, "b": 3.813, "c": 8.243, "beta": 102.17}, "sites": [["Bi", "4i", 0.167, 0, 0.0713], ["Bi", "4i", 0.1798, 0, 0.6035], ["W", "4i", 0.4967, 0, 0.2963], ["O", "4i", 0.006, 0, 0.6846], ["O", "4i", 0.2322, 0, 0.3646], ["O", "4i", 0.2516, 0, 0.8809], ["O", "4i", 0.3925, 0, 0.1566], ["O", "4i", 0.4216, 0, 0.4866], ["O", "4i", 0.426, 0, 0.8288]]}}, "notes_on_the_results": {"notes": ["A learned potential took the relaxation's first steps, and DFT finished it. Its relaxation looked for no distortion of lower symmetry, except any that an order of spins or orbitals brings. A separate calculation of its harmonic phonons, in the same method, gave an imaginary mode. That may mean that the crystal would distort at 0 K. These values are for the structure as given.", "Through its 8 O, Bi1 shares faces with 3 Bi, edges with 4 Bi, and corners with 3 Bi and 4 W. Through its 9 O, Bi2 shares faces with 3 Bi and 2 W, edges with 4 Bi, and corners with 3 Bi and 2 W. Through its 6 O, W shares faces with 2 Bi, an edge with 1 W, and corners with 6 Bi and 2 W (W–O–W 170°).", "The crystal lies 22 meV per atom above another structure of this formula, a measured one (COD 2108252) in space group Pca2_1. That structure has a formation energy of −1.844 eV per atom and 13.9 Å³ per atom, and is listed with 36 atoms in its primitive cell. On its own mesh of k-points, that structure's gap is 2.6 eV in r²SCAN.", "The relaxed crystal is itself among the listed phases, one from the Materials Project, and the Materials Project or the COD lists a sample in its space group.", "No moments survive from a start with parallel spins.", "The band gap is indirect, from a point near k = (0.08, 0.47, 0) to the zone-boundary point k = (0, 0, 0.5). The least direct gap lies at the zone-boundary point k = (0, 0, 0.5). Here k is in the reciprocal axes of the conventional cell.", "Without spin–orbit coupling, a wide gap in r²SCAN of an oxide of Bi is typically within about 10% of the measured edge of absorption."]}, "run_times": {"relaxation_and_ground_state": ["r²SCAN single point, 3 runs (18 atoms): from 5 s (25 k-points) to 40 s (160 k-points) on 4 vCPUs, summing to 55 s.", "r²SCAN relaxation (18 atoms, 36 k-points, 7 steps): 16 s on 4 vCPUs (Intel Xeon 6975P-C).", "r²SCAN single point with band energies, 3 runs (18 atoms, 36 k-points): from 12 s (bands at 11 k-points) to 62 s (bands at 89 k-points) on 4 vCPUs, summing to 90 s.", "r²SCAN+SOC single point with band energies (18 atoms, 25 k-points, bands at 13 k-points): 20 s on 4 vCPUs (Intel Xeon 6975P-C).", "r²SCAN+SOC single point with band energies (18 atoms, 25 k-points, with a search for the band edges over many further k-points): 3 s on one H100 GPU.", "Together these used 12 vCPU-minutes and 3 s of an H100."]}}